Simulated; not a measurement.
{"film": "amorphous In–Ga–Zn oxide (In:Ga:Zn = 1:3:6)", "defect": "one H in an oxygen vacancy", "method": "Plane-wave PAW DFT in VASP 6.6.1, with the potentials In_d, Ga_d_GW, Zn, O and H, at 450 eV, in a periodic amorphous cell of about 72 metal atoms, made self-consistent at the one k-point (¼, ¼, ¼). Each run begins with a rough one in PBEsol, which in a charged cell gives a BRMIX warning, as it starts from neutral atoms. Every run is a single point at a structure that r²SCAN relaxed in our DFT code, in a cell that a learned potential had quenched. A defect's structure is a minimum from a search about one site. It needn't be the lowest there, nor its charge the stable one. The cell has one defect for about 100 O, and a uniform background cancels any charge. Its O are matched to the perfect film's by the least movement, which also names any vacant site, and a distance from the defect is from the nearest of that site and its H. r²SCAN and LAK are meta-GGAs, and HSE06 is a screened hybrid. A quadrupole coupling, as NMR sees it, is C_Q = eQV_zz/h, where V_zz is the largest principal value in size of the electric field gradient at the nucleus, with the atoms at rest and no spin. η is that tensor's asymmetry, from 0 to 1, and near 1 the sign of C_Q means little. Q is 2.85783 for ²H, −25.58 for ¹⁷O, 772 for ¹¹⁵In, 107 for ⁷¹Ga and 122 for ⁶⁷Zn, in mb (Pyykkö, Mol. Phys. 116, 1328, 2018), the last good to 8%. The cores are frozen, so their polarisation is left out. The atoms described are any H, any hydroxyl's O, the nearest metal to any H on metal and, where electrons are trapped, the nearby metal or pair of metals whose spheres gain most s electrons in r²SCAN. Beside an H, those must also match the metals that hold the electrons in our DFT code. If that leaves no O or no metal, the most changed one is added, which is that within 4 Å whose 1s level the defect moves most, up or down. In, Ga and Zn count as bonded to O within 2.65, 2.35 and 2.5 Å, and to H within 2.45, 2.2 and 2.25, and H to O within 1.3.", "film's_making": "The film is modelled by 8 cubic, periodic and stoichiometric cells of 154 atoms, with no surface and no hydrogen of their own. A learned potential cooled each from a melt, at 10 K/ps from 1,900 to 700 K, at no pressure. r²SCAN relaxed the cells to zero pressure, though a cube keeps a shear stress of about 1 GPa, and aged them: it put a vacancy (neutral, and +2) or a proton at each O, or a hydride beside each metal atom, relaxed, undid that and relaxed again, and kept any form that was over 0.04 eV lower with no O–O or metal–metal bond. A wider search can still find lower ones. A sputtered or ALD film isn't made so, and its structure may differ.", "known_errors": "Against PySCF's r²SCAN with all electrons in 11 small molecules, the gradients at In, Ga and Zn were on average 10 to 12% too small with the usual potentials, and 2 to 4% with semicore ones, which free the next s and p shells. With either they were about 4% too small at O, and 3% too large at H. In four cells of amorphous InGaZnO₄, semicore potentials raised In's by 10%, Ga's by 9% and Zn's by 4%. No value here is corrected for that. In five defects' cells with the usual potentials, a cutoff of 600 eV or four k-points moved an element's in r²SCAN by under 1% on average. No larger cell was tried, and no second code has repeated a film.", "lab_check": "Against seven measured couplings of Zn, Ga and O in crystalline oxides and hydroxides, r²SCAN's median miss was 20%, which misses our bar of 15%, LAK's 20% and HSE06's 18%. r²SCAN's were 20 to 26% too small at three Ga, 43% at the one Zn, and up to 17% too large at three O. With semicore potentials, which we tried afterwards, its median miss was 18%. We found none at In or H, or in a film.", "series": "Quadrupole couplings: single H atoms in oxygen vacancies in amorphous In–Ga–Zn oxide (In:Ga:Zn = 1:3:6)", "cell": {"name": "cell 1, site 88", "atoms_with_no_defect": "In7 Ga21 Zn42 O84", "side_Å": 12.53, "film's_density_g/cm³": 5.44}, "charge": "−1", "hydrogen_is": "H on metal", "metals_about_the_vacant_site_in_the_perfect_film": "Ga2Zn", "atoms_within_4_Å_of_the_defect_or_described_below,_by_their_numbers_in_this_cell,_xyz_in_Å": "the vacant site: 0.17 -0.49 -0.63; H 153: 0.00 0.00 0.00; Zn 36: 0.06 1.55 -0.47; Ga 26: 0.31 -1.72 0.70; Ga 8: 0.07 -0.48 -3.03; O 135: 0.58 1.18 -2.39; Zn 44: -0.03 -2.90 -1.32; O 121: -1.12 -1.72 -2.45; O 91: -1.38 -1.37 1.65; O 92: 1.92 -0.93 1.50; O 93: -2.09 1.58 0.40; Ga 12: -2.59 -0.11 0.93; O 126: 1.55 2.30 0.54; Zn 61: 2.70 0.67 0.67; O 127: 1.74 -1.27 -3.20; O 117: 3.37 0.53 -1.29; Ga 17: 2.42 1.51 -2.55; O 76: -0.55 1.57 3.21; O 101: -0.62 3.47 -1.07; Ga 20: -2.36 2.71 -1.11; O 90: 0.67 -3.21 1.95; Zn 53: -1.49 -0.27 3.50; Zn 31: 3.57 -1.13 -2.31; Zn 59: -1.90 2.57 2.13; Zn 67: 1.76 -0.33 3.42; O 97: -2.45 1.63 -2.50; O 73: -3.61 -1.36 0.10", "about_this_form": ["A wider search in r²SCAN has since found a lower form at this site and charge.", "In r²SCAN this form's highest filled level lies over the conduction edge or within 0.3 eV of it, so in a larger cell the band may take its electrons.", "Its H is bonded as at charge +1, and metals nearby trap the two further electrons. Except in Ga-rich films with no In, such forms nearly always lie over their site's form at +1 in HSE06, even with the Fermi level at the conduction edge."], "nuclei": [{"nucleus": "²H of atom 153", "is": "an H on metal", "neighbours_(and_how_many_O_each_metal_has)": "Zn at 1.62 Å (4 O), Ga at 1.88 Å (3 O); nearest O at 2.55 and 2.61 Å", "C_Q_MHz": {"r²SCAN": 0.077, "LAK": 0.079, "HSE06": 0.08}, "η": {"r²SCAN": 0.07, "LAK": 0.07, "HSE06": 0.07}}, {"nucleus": "¹⁷O of atom 91", "is": "the most changed O within 4 Å", "neighbours_(and_how_many_O_each_metal_has)": "Ga at 1.89 Å (4 O), Ga at 1.97 Å (3 O), Zn at 2.15 Å (5 O), Zn at 2.18 Å (4 O)", "from_the_defect_Å": 2.55, "in_the_perfect_film": "Ga at 1.89 Å (4 O), Ga at 1.91 Å (4 O), Zn at 2.21 Å (5 O), Zn at 2.24 Å (4 O)", "moved_from_there_Å": 0.09, "in_the_perfect_film_in_r²SCAN": {"C_Q_MHz": -2.04, "η": 0.56}, "C_Q_MHz": {"r²SCAN": -1.07, "LAK": -0.95, "HSE06": -1.21}, "η": {"r²SCAN": 0.41, "LAK": 0.47, "HSE06": 0.37}}, {"nucleus": "⁶⁷Zn of atom 36", "is": "the nearest metal to an H on metal", "neighbours": "O at 1.95, 2.02, 2.13 and 2.32 Å; H at 1.62 Å; nearest metal Ga at 2.76 Å", "from_the_defect_Å": 1.62, "in_the_perfect_film": "O at 1.93, 2.02, 2.06, 2.13 and 2.20 Å; nearest metal Ga at 2.73 Å", "moved_from_there_Å": 0.08, "in_the_perfect_film_in_r²SCAN": {"C_Q_MHz": -12.1, "η": 0.4}, "C_Q_MHz": {"r²SCAN": 18.5, "LAK": 18.9, "HSE06": 19.0}, "η": {"r²SCAN": 0.97, "LAK": 0.97, "HSE06": 0.99}}, {"nucleus": "⁷¹Ga of atom 26", "is": "a metal with a share of the trapped electrons", "neighbours": "O at 1.97, 1.97 and 1.98 Å; H at 1.88 Å; nearest metal Zn at 2.37 Å", "from_the_defect_Å": 1.82, "in_the_perfect_film": "O at 1.82, 1.83, 1.89 and 1.89 Å; nearest metal Zn at 2.89 Å", "moved_from_there_Å": 0.2, "s_electrons_gained_in_r²SCAN": 0.1, "in_the_perfect_film_in_r²SCAN": {"C_Q_MHz": 22.4, "η": 0.92}, "C_Q_MHz": {"r²SCAN": -19.0, "LAK": -20.0, "HSE06": -20.5}, "η": {"r²SCAN": 0.19, "LAK": 0.18, "HSE06": 0.14}}, {"nucleus": "⁶⁷Zn of atom 44", "is": "a metal with a share of the trapped electrons", "neighbours": "O at 1.89 and 1.97 Å; nearest metal Ga at 2.37 Å", "from_the_defect_Å": 2.52, "in_the_perfect_film": "O at 1.83, 1.83 and 2.01 Å; nearest metal Zn at 2.79 Å", "moved_from_there_Å": 1.62, "s_electrons_gained_in_r²SCAN": 0.08, "in_the_perfect_film_in_r²SCAN": {"C_Q_MHz": 55.8, "η": 0.56}, "C_Q_MHz": {"r²SCAN": 49.9, "LAK": 50.5, "HSE06": 50.9}, "η": {"r²SCAN": 0.39, "LAK": 0.39, "HSE06": 0.43}}], "other_atoms_within_4_Å": {"columns": "the atom (and its neighbours), its distance from the defect in Å, C_Q in MHz in the perfect film in r²SCAN, the same here in r²SCAN, LAK and HSE06, and η here in r²SCAN", "rows": ["Ga 8 (4 O, was 5 O) 2.40 20.7 24.8 24.7 25.7 0.87", "O 135 (Ga2Zn, was Ga3Zn) 2.46 -2.45 2.85 -2.72 2.99 1.00", "O 121 (GaZn2) 2.55 5.63 5.03 4.67 5.26 0.45", "O 92 (GaZn3) 2.61 -2.06 1.95 1.77 2.06 0.68", "O 93 (Ga2Zn2) 2.65 -3.62 -4.02 -3.80 -4.18 0.91", "Ga 12 (4 O) 2.76 -15.9 -15.5 -15.5 -16.2 0.83", "O 126 (InZn3) 2.82 2.28 2.06 1.95 2.12 0.13", "Zn 61 (4 O) 2.86 -18.8 -19.6 -19.9 -20.5 0.47", "O 127 (Ga2Zn) 3.11 5.52 5.11 4.80 5.29 0.36", "O 117 (InGaZn2) 3.42 -2.85 -2.48 -2.39 -2.60 0.70", "Ga 17 (4 O) 3.57 11.8 10.5 10.6 11.2 0.32", "O 76 (InGaZn2) 3.62 -2.78 -2.84 -2.78 -2.90 0.81", "O 101 (GaZn3) 3.69 2.89 2.47 2.32 2.53 0.60", "Ga 20 (4 O) 3.76 -33.2 -29.8 -29.8 -31.3 0.39", "O 90 (GaZn3, was GaZn2) 3.78 5.13 -2.42 2.41 -2.50 0.99", "Zn 53 (5 O) 3.81 -19.0 20.1 20.6 20.4 0.80", "Zn 31 (4 O) 3.84 19.3 18.3 18.5 -18.6 0.98", "Zn 59 (4 O) 3.84 -18.4 -17.4 -17.7 -18.0 0.38", "Zn 67 (4 O) 3.86 27.6 27.6 28.0 28.1 0.61", "O 97 (Ga2) 3.86 -5.08 -5.11 -4.78 -5.33 0.94", "O 73 (Ga2Zn) 3.86 5.80 5.56 5.13 5.77 0.59"]}, "run_times": ["r²SCAN ground state, with core levels and field gradients, in VASP, 2 runs (154 atoms): 414 to 418 s each on 16 vCPUs (AMD EPYC, Intel Xeon).", "LAK ground state, with core levels and field gradients, in VASP (154 atoms): 735 s on 16 vCPUs (AMD EPYC).", "HSE06 ground state, with core levels and field gradients, in VASP (154 atoms): 3,569 s on 16 vCPUs (AMD EPYC)."]}